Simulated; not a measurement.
{"property": "formation energy and charge levels of a defect in a 2D semiconductor or insulator", "host": "monolayer MoS₂ (2H)", "formula": "MoS2", "defect": "Ti on a site of Mo", "symbol": "Ti_Mo", "series": ["Atoms on a site of Mo, in monolayer MoS₂, with what is put in changing", "Monolayers with Ti on the site of a cation, with the host changing", "Ti_Mo in monolayer MoS₂, with the biaxial strain changing"], "method": "Plane-wave PAW DFT in our DFT code, on a free-standing monolayer that repeats only in its plane, with no symmetry and no vibrations. r²SCAN+rVV10 made 60 rough relaxations in a cell of 48 sites at one k-point, from different sites, remade bonds, random moves and net spins, and from the lowest neutral shapes among 120 relaxations in the learned potential PET-MAD and in another. r²SCAN+rVV10 relaxed the lowest few at each charge in the main cell of 108 sites at Γ, and HSE06, which has no dispersion here, relaxed the lowest few of those, and each charge's shape at the next. r²SCAN+rVV10 also tried HSE06's lowest. rev-vdW-DF2 relaxed only r²SCAN+rVV10's lowest, or failing that HSE06's. Each of these three functionals has its own lattice, which is held. Forces were brought under 0.025 eV/Å. The charges from −2 to +2 were tried. The screened hybrid is a single point on HSE06's structure. It is r²SCAN with a share of exact exchange that follows the sheet's calculated screening, from 6% at short range to 100% at long range. Spin–orbit coupling is only in the values that name it, which are single points with any moment along the normal. Each listed charge's lowest state in the main cell was tested by our DFT code's search for lower electronic states. A charged cell is corrected to a lone defect by our own form of the dielectric-slab correction (after Komsa and others, Phys. Rev. X 4, 031044), with r²SCAN+rVV10's static polarisabilities and the far atoms' potentials. VASP 6.6.1 repeated r²SCAN+rVV10's structures as single points.", "lab_check_and_known_error": "This kind missed its lab check for levels, sites and ionisation energies, and passed it for the type of doping. The levels were measured by tunnelling in Mo and W dichalcogenides on substrates, while these sheets are free, and are themselves uncertain by 0.1 to 0.35 eV. With spin–orbit shifts added, HSE06's one-electron levels missed 21 measured depths by 0.30 eV on average (14% of the gap, against a mark of 10%), mostly by being shallower, and ordered 87% of clearly different pairs rightly. Its charge transition levels missed 12 by 0.29 eV (15%), the screened hybrid's by 0.27 (14%), and both ordered only 55% rightly. HSE06 had the measured type of doping in 24 of 26 cases, and the site, shape or spin in 10 of 14, some of them measured on thicker crystals, and two hosts' ionisation energies missed by 3% on average. Before doubtful measurements were set aside those were 25 of 29, 10 of 15 and, for three hosts, 6%. No formation energy was checked against a measurement. In r²SCAN+rVV10, and mostly in Mo and W dichalcogenides, a cell about twice as large moved formation energies and levels by 0.02 eV on average (under 1% of the mean energy or gap), though a shallow carrier's can move by 0.2. In that functional VASP repeated 49 formation energies to 0.02 eV on average (0.7% of their mean size), and 99 levels to under 0.01 eV (0.3% of the gap). In 59 cases from across this kind, a search with three times the starts found an HSE06 state that was over 0.1 eV lower (4% of a typical gap) at 10 of 195 charges, by up to 0.85 eV, though at none in a Mo or W dichalcogenide.", "definitions": "A defect counts as named while its guests stay near their sites and no other atom leaves its own by most of a bond. Other defects of the same atoms, such as swaps, weren't searched in full. Charge transition levels are thermodynamic, between the lowest shapes and spins found at each charge, and include the weakly screened energy of charging a sheet in vacuum. Of the band gaps, only the screened hybrid's and G₀W₀'s have that energy too, so a level just beyond another method's edge (a negative depth) can be inside a free sheet's gap. The screened hybrid's depths can be a few tenths of an eV too large, as its gap is mostly wider than G₀W₀'s and lacks spin–orbit coupling. A substrate or a dielectric would narrow the gap, and make donors and acceptors shallower. A carrier spreads over the cell if its mean weight on the outer half of the atoms is over 60% of that on all. A charge that is only such a carrier isn't counted, and a method that doesn't hold a charge has no value for its levels. A defect that is positive at mid-gap acts as a donor, and one that is negative as an acceptor, while a neutral one may still be a deep trap. There two charges are given where a level lies within 0.1 eV, and a neutral defect's spread carrier counts as given up. The screening length is 2π times the in-plane polarisability. One-electron levels are Kohn–Sham eigenvalues above that method's valence band, aligned by the far atoms with no charge correction. They're among the ten bands on either side of the last filled one, less those that spread over the cell. Without spin or spin–orbit coupling each holds two electrons. HSE06's solid reservoirs have r²SCAN+rVV10's cells, which are scaled to its own minimum unless they hold layers, chains or molecules. In a limit that is rich in one of the host's elements, the monolayer sets the other's, and no further compound is considered. A method in which the monolayer is unstable against its elements has no such limits. Heights count from the bent sheet, and nearest atoms are in Å from the defect's middle, with z along the normal. Moments are Hirshfeld's. A small v is a vacancy.", "notes": ["Ti_Mo(+1) has another spin within 0.05 eV in HSE06, so its spin is undecided.", "Ti_Mo(0) has another spin within 0.05 eV in HSE06, so its spin is undecided.", "Ti_Mo(0) has opposed moments in HSE06, which favours them, so it may be a broken-symmetry stand-in for the true spin state. Its largest moment is 0.3 μB there, and 0.2 in r²SCAN+rVV10.", "In HSE06 the level to the charge +2 lies well inside the valence band, and isn't listed."], "host_values": {"lattice_constants_Å": {"HSE06": [3.15], "r²SCAN+rVV10": [3.172], "rev-vdW-DF2": [3.17]}, "bonds_in_HSE06_Å": {"Mo–S": [2.39]}, "band_gap_eV": {"HSE06": 2.22, "screened hybrid": 2.75, "r²SCAN+rVV10": 1.77, "rev-vdW-DF2": 1.73, "r²SCAN+rVV10 with spin–orbit coupling": 1.73, "G₀W₀ from r²SCAN, on HSE06's structure": 2.49}, "valence_band_from_the_vacuum_eV": {"HSE06": -6.38, "screened hybrid": -6.66, "r²SCAN+rVV10": -6.16, "rev-vdW-DF2": -6.16, "r²SCAN+rVV10 with spin–orbit coupling": -6.12}, "static_screening_length_in_r²SCAN+rVV10_Å": 42.2, "formation_energy_eV_per_formula_unit": {"HSE06": -2.92, "r²SCAN+rVV10": -2.78, "rev-vdW-DF2": -2.68}}, "formation_energy_when_neutral_eV": {"from hcp Ti and bcc Mo": {"HSE06": -0.01, "r²SCAN+rVV10": -0.21, "rev-vdW-DF2": -0.04, "r²SCAN+rVV10 in VASP": -0.21}, "on the two limits": "They are lower bounds, since a guest's own compounds with the host's elements may form first, which can raise them by several eV.", "Mo-rich, with Ti from hcp Ti": {"HSE06": -0.01, "r²SCAN+rVV10": -0.21, "rev-vdW-DF2": -0.04}, "S-rich, with Ti from hcp Ti": {"HSE06": -2.93, "r²SCAN+rVV10": -2.99, "rev-vdW-DF2": -2.71}}, "charge_with_the_Fermi_level_at_mid_gap": {"HSE06": "-1", "screened hybrid": "-1", "r²SCAN+rVV10": "-1", "rev-vdW-DF2": "-1"}, "charges_stable_within_the_gap": {"HSE06": [0, -1, -2], "screened hybrid": [1, 0, -1, -2]}, "charge_transition_levels": [{"transition": "(+1/0)", "from_the_vacuum_eV": {"HSE06": -6.39, "screened hybrid": -6.38, "r²SCAN+rVV10": -6.36, "rev-vdW-DF2": -6.38, "r²SCAN+rVV10 with spin–orbit coupling": -6.34, "r²SCAN+rVV10 in VASP": -6.36}, "above_the_valence_band_eV": {"HSE06": -0.02, "screened hybrid": 0.27, "r²SCAN+rVV10": -0.2, "rev-vdW-DF2": -0.22, "r²SCAN+rVV10 with spin–orbit coupling": -0.21}, "below_the_conduction_band_eV": {"HSE06": 2.24, "screened hybrid": 2.48, "r²SCAN+rVV10": 1.96, "rev-vdW-DF2": 1.95, "r²SCAN+rVV10 with spin–orbit coupling": 1.94}}, {"transition": "(0/-1)", "from_the_vacuum_eV": {"HSE06": -5.46, "screened hybrid": -5.47, "r²SCAN+rVV10": -5.45, "rev-vdW-DF2": -5.5, "r²SCAN+rVV10 with spin–orbit coupling": -5.45, "r²SCAN+rVV10 in VASP": -5.46}, "above_the_valence_band_eV": {"HSE06": 0.91, "screened hybrid": 1.19, "r²SCAN+rVV10": 0.71, "rev-vdW-DF2": 0.66, "r²SCAN+rVV10 with spin–orbit coupling": 0.68}, "below_the_conduction_band_eV": {"HSE06": 1.31, "screened hybrid": 1.56, "r²SCAN+rVV10": 1.06, "rev-vdW-DF2": 1.06, "r²SCAN+rVV10 with spin–orbit coupling": 1.05}}, {"transition": "(-1/-2)", "from_the_vacuum_eV": {"HSE06": -4.5, "screened hybrid": -4.5, "r²SCAN+rVV10": -4.44, "rev-vdW-DF2": -4.5, "r²SCAN+rVV10 with spin–orbit coupling": -4.44, "r²SCAN+rVV10 in VASP": -4.45}, "above_the_valence_band_eV": {"HSE06": 1.87, "screened hybrid": 2.16, "r²SCAN+rVV10": 1.72, "rev-vdW-DF2": 1.66, "r²SCAN+rVV10 with spin–orbit coupling": 1.68}, "below_the_conduction_band_eV": {"HSE06": 0.35, "screened hybrid": 0.59, "r²SCAN+rVV10": 0.05, "rev-vdW-DF2": 0.07, "r²SCAN+rVV10 with spin–orbit coupling": 0.05}}], "agreement_of_the_methods": "HSE06, r²SCAN+rVV10 and rev-vdW-DF2 agree on the sign of the formation energy from the elements, and span 0.20 eV, or 95% of the largest. HSE06, screened hybrid, r²SCAN+rVV10 and rev-vdW-DF2 agree on its charge at mid-gap. From the vacuum, the 4 functionals' (+1/0) levels span 0.03 eV, or 1% of HSE06's gap. From the vacuum, the 4 functionals' (0/-1) levels span 0.05 eV, or 2% of HSE06's gap. From the vacuum, the 4 functionals' (-1/-2) levels span 0.06 eV, or 3% of HSE06's gap.", "states": [{"charge": 1, "method": "HSE06", "net_spin_μB": 1, "structure": "One Ti lies on a site of Mo, with 6 S at 2.41 Å and 6 Mo at 3.21 Å.", "largest_moments_μB": ["Mo 0.33", "Mo 0.33", "Mo -0.30", "Mo -0.30", "Mo 0.30", "Mo 0.29", "Ti 0.14"], "Bader_charges_e": ["Ti +1.74"], "one_electron_levels_in_the_gap_eV": {"HSE06": ["0.66: up, empty, 54% on Mo, 33% on S, 14% on Ti", "2.05: up, empty, 77% on Mo, 22% on S", "0.56: down, empty, 60% on Mo, 29% on S, 11% on Ti", "0.80: down, empty, 51% on Mo, 34% on S, 15% on Ti"], "r²SCAN+rVV10 with spin–orbit coupling": ["0.16: empty", "0.23: empty", "0.34: empty"]}, "charge_correction_eV": 0.74, "nearest_atoms": ["Ti 0.00 0.00 0.00", "S 1.61 -0.93 -1.53", "S 1.60 -0.93 1.53", "S 0.00 1.86 -1.53", "S -1.61 -0.93 1.53", "S -1.61 -0.93 -1.53", "S 0.00 1.86 1.53", "Mo -1.59 2.79 0.00", "Mo -3.21 -0.02 0.00", "Mo -1.63 -2.76 0.00", "Mo 1.57 2.80 0.00", "Mo 1.62 -2.77 0.00", "Mo 3.21 -0.02 0.00"], "next_states_found": [{"higher_by_eV": {"HSE06": 0.01}, "net_spin_μB": 3, "structure": "One Ti lies on a site of Mo, with 6 S at 2.41 Å and 6 Mo at 3.21 Å."}]}, {"charge": 0, "method": "HSE06", "net_spin_μB": 0, "structure": "One Ti lies on a site of Mo, with 6 S at 2.40 (×4) and 2.42 (×2) Å and 6 Mo at 3.15 (×2), 3.20 (×2) and 3.24 (×2) Å.", "largest_moments_μB": ["Mo 0.34", "Mo -0.34", "Mo -0.26", "Mo 0.26", "Mo 0.07", "Mo -0.07"], "Bader_charges_e": ["Ti +1.73"], "one_electron_levels_in_the_gap_eV": {"HSE06": ["0.12: up, filled, 64% on Mo, 29% on S, 8% on Ti", "0.84: up, empty, 53% on Mo, 34% on S, 13% on Ti", "0.12: down, filled, 64% on Mo, 28% on S, 8% on Ti", "0.84: down, empty, 53% on Mo, 34% on S, 13% on Ti"], "r²SCAN+rVV10 with spin–orbit coupling": ["0.11 (×2): filled", "0.37 (×2): empty"]}, "nearest_atoms": ["Ti 0.00 0.00 0.00", "S -1.63 -0.94 1.51", "S -0.03 1.84 1.53", "S 1.58 -0.95 1.53", "S 1.58 -0.95 -1.54", "S -0.03 1.84 -1.54", "S -1.63 -0.94 -1.52", "Mo 3.15 -0.01 0.00", "Mo 1.57 2.73 0.00", "Mo -1.60 2.77 0.00", "Mo 1.60 -2.77 0.00", "Mo -3.24 -0.04 0.00", "Mo -1.66 -2.78 0.00"], "next_states_found": [{"higher_by_eV": {"HSE06": 0.01}, "net_spin_μB": 2, "structure": "One Ti lies on a site of Mo, with 6 S at 2.40 (×4) and 2.42 (×2) Å and 6 Mo at 3.14 (×2), 3.20 (×2) and 3.24 (×2) Å."}]}, {"charge": -1, "method": "HSE06", "net_spin_μB": 1, "structure": "One Ti lies on a site of Mo, with 6 S at 2.37 (×2) and 2.42 (×4) Å and 6 Mo at 3.14 (×2), 3.18 (×2) and 3.23 (×2) Å.", "largest_moments_μB": ["Mo 0.28", "Mo 0.28", "Ti 0.14", "Mo 0.07", "Mo 0.07"], "Bader_charges_e": ["Ti +1.71"], "one_electron_levels_in_the_gap_eV": {"HSE06": ["0.19 (×2): up, filled, 64% on Mo, 30% on S, 6% on Ti", "0.33: up, filled, 51% on Mo, 36% on S, 14% on Ti", "0.27: down, filled, 63% on Mo, 29% on S, 9% on Ti", "0.34: down, filled, 58% on Mo, 31% on S, 10% on Ti", "1.04: down, empty, 53% on Mo, 35% on S, 12% on Ti"], "r²SCAN+rVV10 with spin–orbit coupling": ["0.08: filled", "0.20 (×2): filled", "0.30 (×2): filled", "0.59: empty"]}, "charge_correction_eV": 0.77, "nearest_atoms": ["Ti 0.00 0.00 0.00", "S 1.56 -0.90 1.55", "S 1.56 -0.90 -1.55", "S -0.04 1.87 -1.53", "S -1.64 -0.90 -1.53", "S -0.04 1.87 1.53", "S -1.64 -0.90 1.53", "Mo 1.55 -2.73 0.00", "Mo 3.14 0.02 0.00", "Mo 1.56 2.77 0.00", "Mo -1.62 -2.73 0.00", "Mo -1.60 2.80 0.00", "Mo -3.23 -0.01 0.00"]}, {"charge": -2, "method": "HSE06", "net_spin_μB": 0, "structure": "One Ti lies on a site of Mo, with 6 S at 2.39 Å and 6 Mo at 3.17 Å.", "Bader_charges_e": ["Ti +1.70"], "one_electron_levels_in_the_gap_eV": {"HSE06": ["0.41 (×2): filled, 60% on Mo, 31% on S, 9% on Ti", "0.60: filled, 50% on Mo, 37% on S, 13% on Ti"], "r²SCAN+rVV10 with spin–orbit coupling": ["0.32 (×2): filled", "0.41 (×2): filled", "0.60 (×2): filled"]}, "charge_correction_eV": 3.09, "nearest_atoms": ["Ti 0.00 0.00 0.00", "S 0.00 1.83 1.54", "S 0.00 1.83 -1.54", "S 1.58 -0.91 1.54", "S 1.58 -0.91 -1.54", "S -1.58 -0.91 1.54", "S -1.58 -0.91 -1.54", "Mo -1.59 2.75 0.00", "Mo 1.59 -2.75 0.00", "Mo 3.17 0.00 0.00", "Mo 1.58 2.75 0.00", "Mo -3.17 0.00 0.00", "Mo -1.59 -2.75 0.00"]}], "run_times": ["r²SCAN+rVV10 single point in our DFT code (48 atoms): 16 s on 4 vCPUs (AMD EPYC).", "r²SCAN+rVV10 rough relaxations of the search, up to eight in turn, in our DFT code, 15 runs (48 atoms): 35 to 2,624 s each on 4 vCPUs (AMD EPYC, Intel Xeon).", "relaxations with a learned potential, and not DFT (48 atoms): 7 s on one shared H100.", "relaxations with the learned potential PET-MAD, and not DFT (48 atoms): 119 s on 16 vCPUs (AMD EPYC).", "r²SCAN+rVV10 single point in our DFT code, 7 runs (108 atoms): 24 to 123 s each on 16 vCPUs (AMD EPYC, Intel Xeon).", "r²SCAN+rVV10 relaxation in our DFT code, 8 runs (108 atoms): 30 to 581 s each on 16 vCPUs (AMD EPYC, AMD EPYC 9755, Intel Xeon).", "HSE06 single point in our DFT code (108 atoms): 13 s on one H200.", "HSE06 relaxation in our DFT code, 7 runs (108 atoms): 150 to 853 s each on 16 vCPUs (AMD EPYC, AMD EPYC 9755, Intel Xeon).", "HSE06 relaxation in our DFT code (108 atoms): 17 s on one H100.", "HSE06 relaxation in our DFT code, 2 runs (108 atoms): 15 to 17 s each on one H200.", "HSE06 search for a lower electronic state in our DFT code (108 atoms): 4,452 s on 16 vCPUs (AMD EPYC).", "r²SCAN+rVV10 search for a lower electronic state in our DFT code, 6 runs (108 atoms): 139 to 1,473 s each on 16 vCPUs (AMD EPYC, Intel Xeon).", "screened hybrid single point in our DFT code (108 atoms): 22 s on one H200.", "screened hybrid single point with a search for a lower electronic state in our DFT code (108 atoms): 715 s on 32 vCPUs (AMD EPYC).", "rev-vdW-DF2 single point in our DFT code (108 atoms): 21 s on 16 vCPUs (AMD EPYC).", "rev-vdW-DF2 relaxation with a search for a lower electronic state in our DFT code, 5 runs (108 atoms): 51 to 147 s each on 16 vCPUs (AMD EPYC).", "r²SCAN+rVV10 spin–orbit single point in our DFT code (108 atoms): 10 s on one H200.", "r²SCAN+rVV10 spin–orbit single point with a search for a lower electronic state in our DFT code (108 atoms): 3,000 s on 32 vCPUs (Intel Xeon).", "HSE06 search for a lower electronic state in our DFT code, 4 runs (108 atoms): 30 to 41 s each on one H200.", "screened hybrid single point with a search for a lower electronic state in our DFT code, 4 runs (108 atoms): 30 to 105 s each on one H200.", "r²SCAN+rVV10 spin–orbit single point with a search for a lower electronic state in our DFT code, 3 runs (108 atoms): 14 to 44 s each on one H200.", "r²SCAN+rVV10 spin–orbit single point with a search for a lower electronic state in our DFT code (108 atoms): 35 s on one H100."]}